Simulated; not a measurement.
{"formula": "BaFeO3", "space_group": "P6_3/mmc", "property": "phonon spectrum", "method": {"name": "harmonic phonons by finite displacements in r²SCAN+U", "program": "Our DFT code for the forces and phonopy 4.13 for the interpolation, with our own scripts for the force constants and sums", "known_error": "In our tests of r²SCAN, 11 of 136 crystals with a measured structure had an imaginary mode, and in 7 crystals whose lowest mode was at 20i to 73i cm⁻¹, VASP's lay within 9 cm⁻¹ of it."}, "notes": ["The force constants are from frozen waves at 4 distinct wavevectors, on a superlattice that is at least 11 Å across.", "The electrons are smeared by 0.15 eV, which weakens any anomaly that comes from the Fermi surface.", "The zone's boundary is listed only where a wave doubles the cell.", "r²SCAN can invent an imaginary mode in a magnetic metal: in our test it gave a stable ferromagnet (hcp Co) a large one, in two programs.", "The k-points can move a metal's low modes far: in our tests a denser mesh raised one by half in one metal, and made a large imaginary one real in another.", "The dispersion's lines are in the reciprocal axes of the conventional cell, and run from Γ up to the wave that doubles the primitive cell. A point with * is interpolated, which is least sure for the lowest branches, and can make a real mode imaginary.", "A negative frequency is an imaginary one.", "The remaining notes are on the crystal's structure and ground state.", "r²SCAN+U can choose the wrong magnetic order, or give one to a crystal that really has none."], "caution": "Some of these results are doubtful; see the notes after them.", "values": {"has_imaginary_modes": true, "most_imaginary_frequency_cm-1": -478, "most_imaginary_at": "M", "highest_frequency_cm-1": 601, "optical_frequencies_at_gamma_cm-1": [-350, -278, -232, -232, -195, -195, 74, 74, 78, 78, 98, 101, 108, 109, 111, 111, 116, 116, 116, 116, 121, 136, 136, 143, 154, 154, 167, 167, 174, 174, 183, 183, 184, 184, 186, 188, 193, 209, 217, 220, 227, 227, 240, 240, 244, 258, 258, 263, 270, 284, 289, 289, 298, 298, 309, 309, 324, 324, 324, 335, 359, 359, 361, 361, 379, 383, 391, 391, 404, 404, 410, 410, 410, 418, 418, 439, 444, 466, 466, 468, 468, 481, 481, 536, 541, 595, 601], "frequencies_at_zone_boundary_cm-1": {"M": [-478, -268, -232, -202, -165, -117, 69, 91, 93, 93, 98, 99, 100, 100, 103, 105, 105, 108, 109, 111, 112, 112, 119, 133, 137, 138, 148, 151, 157, 166, 168, 184, 189, 190, 191, 202, 203, 226, 226, 227, 227, 228, 238, 243, 245, 253, 261, 263, 268, 280, 284, 287, 296, 298, 305, 308, 308, 313, 314, 315, 324, 324, 340, 348, 350, 362, 364, 371, 373, 380, 388, 393, 407, 409, 414, 418, 419, 422, 443, 448, 451, 451, 464, 472, 477, 516, 529, 536, 554, 568], "L": [-407, -407, -199, -199, -133, -133, 86, 86, 93, 93, 100, 100, 101, 101, 102, 102, 109, 109, 111, 111, 116, 116, 120, 120, 136, 136, 152, 152, 165, 165, 187, 187, 193, 193, 210, 210, 221, 221, 222, 222, 224, 224, 239, 239, 242, 242, 258, 258, 285, 285, 286, 286, 292, 292, 296, 296, 308, 308, 317, 317, 330, 330, 339, 339, 358, 358, 370, 370, 377, 377, 389, 389, 408, 408, 410, 410, 434, 434, 436, 436, 447, 447, 473, 473, 496, 496, 533, 533, 562, 562], "A": [-316, -316, -220, -220, -220, -220, 39, 39, 39, 39, 72, 72, 97, 97, 97, 97, 106, 106, 113, 113, 123, 123, 123, 123, 151, 151, 151, 151, 152, 152, 170, 170, 170, 170, 183, 183, 183, 183, 195, 195, 220, 220, 226, 226, 226, 226, 244, 244, 274, 274, 280, 280, 290, 290, 290, 290, 311, 311, 311, 311, 327, 327, 327, 327, 359, 359, 370, 370, 370, 370, 402, 402, 406, 406, 406, 406, 441, 441, 446, 446, 446, 446, 477, 477, 477, 477, 539, 539, 598, 598]}, "dispersion_cm-1": {"(ζ, 0, 0)": {"ζ = 0": [-350, -278, -232, -232, -195, -195, 0, 0, 0, 74, 74, 78, 78, 98, 101, 108, 109, 111, 111, 116, 116, 116, 116, 121, 136, 136, 143, 154, 154, 167, 167, 174, 174, 183, 183, 184, 184, 186, 188, 193, 209, 217, 220, 227, 227, 240, 240, 244, 258, 258, 263, 270, 285, 289, 289, 298, 298, 309, 309, 324, 324, 324, 335, 359, 359, 361, 361, 379, 383, 391, 391, 404, 404, 410, 410, 410, 418, 418, 439, 444, 466, 466, 468, 468, 481, 481, 536, 541, 595, 601], "ζ = 1/4*": [-433, -271, -249, -214, -125, -88, -88, 54, 58, 82, 84, 90, 92, 94, 101, 102, 106, 111, 112, 114, 117, 119, 121, 122, 126, 134, 144, 151, 160, 168, 168, 172, 180, 183, 193, 195, 204, 207, 207, 218, 220, 223, 224, 231, 240, 242, 246, 247, 259, 263, 273, 274, 294, 300, 300, 301, 303, 309, 310, 317, 319, 329, 335, 353, 360, 365, 374, 378, 379, 382, 387, 399, 401, 405, 418, 421, 422, 432, 432, 439, 449, 459, 464, 467, 479, 487, 537, 541, 580, 583], "ζ = 1/2": [-478, -268, -232, -202, -165, -117, 69, 91, 93, 93, 98, 99, 100, 100, 103, 105, 105, 108, 109, 111, 112, 112, 119, 133, 137, 138, 148, 151, 157, 166, 168, 184, 189, 190, 191, 202, 203, 226, 226, 227, 227, 228, 238, 243, 245, 253, 261, 263, 268, 280, 284, 287, 296, 298, 305, 308, 308, 313, 314, 315, 324, 324, 340, 348, 350, 362, 364, 371, 373, 380, 388, 393, 407, 409, 414, 418, 419, 422, 443, 448, 451, 451, 464, 472, 477, 516, 529, 536, 554, 568]}, "(ζ, ζ, 0)": {"ζ = 0": [-350, -278, -232, -232, -195, -195, 0, 0, 0, 74, 74, 78, 78, 98, 101, 108, 109, 111, 111, 116, 116, 116, 116, 121, 136, 136, 143, 154, 154, 167, 167, 174, 174, 183, 183, 184, 184, 186, 188, 193, 209, 217, 220, 227, 227, 240, 240, 244, 258, 258, 263, 270, 285, 289, 289, 298, 298, 309, 309, 324, 324, 324, 335, 359, 359, 361, 361, 379, 383, 391, 391, 404, 404, 410, 410, 410, 418, 418, 439, 444, 466, 466, 468, 468, 481, 481, 536, 541, 595, 601], "ζ = 1/3*": [-407, -407, -171, -162, -162, -87, -87, 57, 90, 90, 93, 93, 97, 99, 99, 99, 103, 108, 110, 110, 110, 114, 114, 124, 133, 133, 139, 157, 157, 174, 174, 184, 192, 208, 208, 217, 218, 222, 222, 230, 230, 230, 232, 232, 245, 245, 257, 281, 281, 284, 286, 286, 287, 293, 293, 297, 301, 301, 320, 320, 333, 345, 353, 356, 356, 358, 364, 364, 371, 371, 373, 395, 395, 425, 425, 425, 427, 427, 438, 438, 439, 445, 451, 465, 522, 522, 532, 535, 548, 548], "ζ = 1/2": [-478, -268, -232, -202, -165, -117, 69, 91, 93, 93, 98, 99, 100, 100, 103, 105, 105, 108, 109, 111, 112, 112, 119, 133, 137, 138, 148, 151, 157, 166, 168, 184, 189, 190, 191, 202, 203, 226, 226, 227, 227, 228, 238, 243, 245, 253, 261, 263, 268, 280, 284, 287, 296, 298, 305, 308, 308, 313, 314, 315, 324, 324, 340, 348, 350, 362, 364, 371, 373, 380, 388, 393, 407, 409, 414, 418, 419, 422, 443, 448, 451, 451, 464, 472, 477, 516, 529, 536, 554, 568]}, "(0, 0, ζ)": {"ζ = 0": [-350, -278, -232, -232, -195, -195, 0, 0, 0, 74, 74, 78, 78, 98, 101, 108, 109, 111, 111, 116, 116, 116, 116, 121, 136, 136, 143, 154, 154, 167, 167, 174, 174, 183, 183, 184, 184, 186, 188, 193, 209, 217, 220, 227, 227, 240, 240, 244, 258, 258, 263, 270, 285, 289, 289, 298, 298, 309, 309, 324, 324, 324, 335, 359, 359, 361, 361, 379, 383, 391, 391, 404, 404, 410, 410, 410, 418, 418, 439, 444, 466, 466, 468, 468, 481, 481, 536, 541, 595, 601], "ζ = 1/4*": [-340, -290, -229, -229, -205, -205, 20, 20, 39, 59, 59, 87, 87, 92, 103, 106, 106, 108, 110, 118, 120, 120, 122, 122, 143, 143, 145, 153, 153, 166, 166, 169, 175, 175, 181, 181, 185, 185, 188, 200, 206, 224, 224, 232, 235, 235, 237, 238, 256, 274, 274, 275, 283, 290, 290, 302, 302, 305, 310, 310, 320, 320, 347, 351, 351, 363, 363, 370, 380, 380, 392, 405, 405, 408, 408, 408, 431, 431, 439, 443, 458, 458, 473, 473, 480, 480, 537, 541, 596, 600], "ζ = 1/2": [-316, -316, -220, -220, -220, -220, 39, 39, 39, 39, 72, 72, 97, 97, 97, 97, 106, 106, 113, 113, 123, 123, 123, 123, 151, 151, 151, 151, 152, 152, 170, 170, 170, 170, 183, 183, 183, 183, 195, 195, 220, 220, 226, 226, 226, 226, 244, 244, 274, 274, 280, 280, 290, 290, 290, 290, 311, 311, 311, 311, 327, 327, 327, 327, 359, 359, 370, 370, 370, 370, 402, 402, 406, 406, 406, 406, 441, 441, 446, 446, 446, 446, 477, 477, 477, 477, 539, 539, 598, 598]}}, "density_of_states": {"bin_width_cm-1": 40, "percent_of_modes": [0, 2, 16, 7, 7, 10, 7, 11, 6, 7, 8, 6, 2, 3, 2, 0], "percent_imaginary": 6.8}, "mean_frequency_cm-1": null, "zero_point_energy_meV_per_atom": null, "vibrational_entropy_J_per_K_mol_atoms": null, "isochoric_heat_capacity_J_per_K_mol_atoms": null}, "structure": {"cell": {"a": 5.665, "c": 13.858}, "sites": [["Ba", "2b", 0, 0, 0.25], ["Ba", "4f", "1/3", "2/3", 0.0903], ["Fe", "2a", 0, 0, 0], ["Fe", "4f", "1/3", "2/3", 0.6554], ["O", "6h", 0.5188, 0.0376, 0.25], ["O", "12k", 0.1685, 0.337, 0.5815]], "relaxed_in": "r²SCAN+U (U = 2.5 eV on Fe)", "starting_structure": "a calculated one from the Materials Project"}, "ground_state": {"method": "r²SCAN+U", "program": "our DFT code", "energy_above_hull_meV_per_atom": 21, "magnetic_order": "antiferromagnetic", "kind_of_order_is_decided_in_this_method": false}, "notes_on_the_results": {"notes": ["The imaginary modes weren't calculated again with more k-points, although too few can make one where the bands are steep.", "There are imaginary modes at 4 of the 4 wavevectors that were calculated. The lowest calculated mode is 478i cm⁻¹ at M. It has 93% of its kinetic energy on O. O moves furthest. So the crystal, as calculated, would distort at 0 K.", "The sums over the modes don't count as values, since they need every mode to be real. With every imaginary mode, which is 6.8% of all, taken as a real one of the same size, the sums over the zone give a mean frequency of 270 cm⁻¹, a zero-point energy of 50.3 meV per atom, and at 298 K an entropy of 24.0 and a heat capacity of 21.2 J/(K·mol of atoms). The lowest gap in the spectrum runs from 522 to 529 cm⁻¹.", "It's calculated as a metal, without LO–TO splitting, so if the real crystal has a gap, the top of each band of modes may be too low.", "The forces are those of its calculated antiferromagnetic order at 0 K.", "The remaining notes are on the crystal's structure and ground state.", "The crystal lies 21 meV per atom above another structure of this formula, in space group R3m.", "The magnetic order is undecided, since the lowest states are too close to rank with confidence.", "The Fe ions lie on a symmetry axis and, by a rough count from the net moment, may have their d level partly filled, and no run started from a Jahn–Teller distortion that alternates from ion to ion. So r²SCAN+U could have missed a gap that needs such a distortion, or an order of the orbitals or charges.", "The crystal comes out as a metal with its U, which suits insulators: a U favours moments, and an order of charges or orbitals that would open a gap can be missed."]}, "run_times": {"this_property": ["Our DFT code, r²SCAN+U single point, 50 runs (spin-polarised): from 36 s (30 atoms, 192 k-points) to 8.8 min (60 atoms, 96 k-points) on 16 vCPUs, summing to 3.4 h.", "phonopy, phonon spectrum and thermal properties from given force constants (30 atoms): 3 s on 4 vCPUs (AMD EPYC).", "phonopy, phonon density of states from given force constants (30 atoms): 2 s on 4 vCPUs (AMD EPYC).", "phonopy, phonon dispersion from given force constants (30 atoms): 2 s on 4 vCPUs (AMD EPYC).", "Together these used 54 vCPU-hours."]}}